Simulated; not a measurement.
{"formula": "Al5Sb3Se3", "space_group": "Pmm2", "property": "spin–orbit splittings at the band edges", "method": {"name": "r²SCAN with spin–orbit coupling", "program": "dft", "known_error": "In our tests on 11 semiconductors with no atom heavier than tellurium, r²SCAN's split-off energies were typically 5% under the measured ones (in Carrier and Wei, arXiv:cond-mat/0403409), while its gaps are usually too narrow, and its spin splittings have had only one test against measurement (Sakano et al., arXiv:1205.3005)."}, "notes": ["The bands, and so the gap, were made self-consistent with spin–orbit coupling, with no atom moved.", "Coordinates of k are in the reciprocal axes of the conventional cell.", "The remaining notes are on the crystal's structure and ground state.", "Without spin–orbit coupling, a narrow gap in r²SCAN+rVV10 of a compound of Sb, Te, Hg or Tl can be too wide as well as too narrow."], "structure": {"cell": {"a": 4.148, "b": 12.417, "c": 5.975}, "sites": [["Al", "1a", 0, 0, 0], ["Al", "2g", 0, 0.3501, 0.0463], ["Al", "2h", 0.5, 0.1816, 0.5038], ["Sb", "1c", 0.5, 0, 0.2687], ["Sb", "2g", 0, 0.1823, 0.7712], ["Se", "1b", 0, 0.5, 0.8143], ["Se", "2h", 0.5, 0.3457, 0.284]], "relaxed_in": "r²SCAN+rVV10", "starting_structure": "a calculated one from the Alexandria database"}, "values": {"r²SCAN_gap_without_the_coupling_eV": 1.11, "r²SCAN_gap_with_the_coupling_eV": 1.07, "valence_top_at": "near k = (0.01, 0.02, 0)", "conduction_bottom_at": "Γ", "valence_spin_splitting_meV": 8, "valence_spin_splitting_coefficient_α_eV_Å": 0.48, "conduction_spin_splitting_meV": 0, "conduction_spin_splitting_coefficient_α_eV_Å": "under 0.05"}, "ground_state": {"method": "r²SCAN+rVV10", "program": "dft", "energy_above_hull_meV_per_atom": 48, "magnetic_order": "none"}, "notes_on_the_results": {"notes": ["Without the coupling, neither edge is a threefold level that lies clear of the other bands, so no split-off energy is given.", "Spins at the valence edge: the band's two branches lie 7.6 meV apart. The edge lies 0.013 Å⁻¹ from Γ, where time reversal makes them meet, and 1.7 meV higher than the band there. Near Γ they part by 2αk, with a linear coefficient α of 0.48 eV Å along [1 0 0] and next to nothing across it. The edge's offset is partly in a direction with less splitting, and parts the levels only as 0.008 Å⁻¹ would at the largest α. The spins keep mostly to one axis, along [0 1 0]. Their component along it makes up 99% of their squared length, with each direction of k weighted by its splitting squared. Rashba's pattern makes up 43% of the spins' squared length, with the same weights.", "Spins at the conduction edge: the band's two branches lie within 1 meV of each other. Near Γ they have no splitting that is linear in k, or one with a coefficient under 0.05 eV Å. The fit gives about 0.019, which is too small to be resolved here."]}, "run_times": {"this_property": ["r²SCAN single point, 2 runs (11 atoms): 11 s (32 k-points) and 23 s (150 k-points) on 4 vCPUs (AMD EPYC).", "r²SCAN single point with band energies (11 atoms, 32 k-points, bands at 72 k-points): 12 s on 16 vCPUs (AMD EPYC).", "r²SCAN single point with band energies (11 atoms, 32 k-points, bands at 4 k-points): 16 s on 4 vCPUs (AMD EPYC).", "r²SCAN+SOC single point with band energies (11 atoms, 32 k-points, with a search for the band edges over many further k-points): 50 s on 16 vCPUs (AMD EPYC).", "Together these used 20 vCPU-minutes."]}}